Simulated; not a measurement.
{"formula": "Sc6RhSe2", "space_group": "P-62m", "property": "relaxed structure and formation energy", "method": {"name": "r²SCAN", "program": "dft", "known_error": "On compounds other than oxides and halides in our tests, it missed measured formation enthalpies by 0.06 eV per atom and volumes by 1.6% on average. Its competing phases and elements may have used any of our builds. Put on one zero, their energies agreed within 0.13 meV per atom in nine of ten, but about one magnetic run in fifty ended in another state."}, "notes": ["A learned potential took the relaxation's first steps, and DFT finished it. No distortion of lower symmetry was looked for, except any that an order of spins or orbitals brings, so the crystal may be unstable against one.", "The hull is built from a list of measured and predicted phases of these elements, in the same method. Most of those were relaxed by a learned potential and then loosely by DFT, which in a few left the potential's cell as it was.", "In our tests the cohesive energies of 22 transition metals missed by 0.4 eV per atom on average, and a compound carries its elements' errors in proportion.", "The states at the Fermi level are averaged over about 0.1 eV.", "A label such as Sc1 counts that element's sites, in the structure's order.", "The formation energy is relative to hcp Sc (ferromagnetic in r²SCAN, unlike the real metal; the moments lower that metal by about 40 meV per Sc atom), fcc Rh and trigonal Se.", "Our list of phases has no other structure of this formula, so none was compared."], "caution": "Some of these results are doubtful; see the notes after them.", "values": {"formation_energy_eV_per_atom": -0.99, "energy_above_hull_meV_per_atom": 83, "cohesive_energy_eV_per_atom": 4.84, "band_gap_eV": 0.0, "states_at_fermi_level_per_eV_per_atom": 0.85, "unenhanced_sommerfeld_coefficient_mJ_per_K2_per_mol_of_atoms": 2.01, "density_g_per_cm3": 4.89, "volume_Å3_per_atom": 20.0, "magnetic_order": "ferromagnetic", "kind_of_order_is_decided_in_this_method": false, "net_moment_μB_per_formula_unit": 0.81, "dimensions_of_bonding": 3, "is_polar": false, "nearest_neighbours_Å": {"Sc–Rh": 2.64, "Sc–Se": 2.86}, "neighbours": {"Sc1": "4 Se at 2.94 Å, 1 Rh at 3.00 Å and 6 Sc at 3.21 Å", "Sc2": "2 Rh at 2.64 Å, 2 Se at 2.86 Å and 8 Sc (6 at 3.21 and 2 at 3.25 Å)", "Rh": "9 Sc (6 at 2.64 and 3 at 3.00 Å) [tricapped trigonal prism]", "Se": "9 Sc (3 at 2.86 and 6 at 2.94 Å)"}, "shortest_distances_of_other_pairs_Å": {"Rh–Rh": 3.71}, "lowest_mixture_of_other_formulas": [{"formula": "Sc7Rh2Se2", "space_group": "Imm2", "share_of_atoms": 0.611, "formation_energy_eV_per_atom": -1.088, "structure_is_by_analogy": true}, {"formula": "ScSe", "space_group": "P6_3/mmc", "share_of_atoms": 0.222, "formation_energy_eV_per_atom": -1.836, "structure_is_by_analogy": true}, {"formula": "Sc", "share_of_atoms": 0.167}], "energy_above_that_mixture_meV_per_atom": 83}, "structure": {"cell": {"a": 7.489, "c": 3.706}, "sites": [["Sc", "3f", 0.4001, 0, 0], ["Sc", "3g", 0.7494, 0, 0.5], ["Rh", "1a", 0, 0, 0], ["Se", "2d", "1/3", "2/3", 0.5]], "relaxed_in": "r²SCAN", "before_relaxation": {"source": "a calculated one from the Alexandria database", "space_group": "P-62m", "cell": {"a": 7.519, "c": 3.701}, "sites": [["Sc", "3f", 0.401, 0, 0], ["Sc", "3g", 0.7477, 0, 0.5], ["Rh", "1a", 0, 0, 0], ["Se", "2d", "1/3", "2/3", 0.5]]}}, "notes_on_the_results": {"notes": ["Through its 4 Se, Sc1 shares edges with 8 Sc, and corners with 16 Sc (Sc–Se–Sc 67 to 141°). Through its 2 Se, Sc2 shares edges with 2 Sc, and corners with 12 Sc (Sc–Se–Sc 67 to 141°). That count leaves out Rh.", "The ScSe in the mixture lies 33 meV per atom below a measured form, which is in space group Fm-3m (COD 1537916).", "The relaxed crystal is itself among the listed phases, one built by analogy.", "The magnetic order is undecided, since the lowest states are too close to rank with confidence. DFT often gives a metal weak moments that the real one lacks, so this one's may not be real."]}, "run_times": {"relaxation_and_ground_state": ["The learned potential PET-MAD, first guess at the structure, which DFT may not use (9 atoms): 12 s on 4 vCPUs (AMD EPYC).", "r²SCAN single point, 10 runs (9 atoms): from 15 s (297 k-points, light settings) to 53 s (637 k-points, spin-polarised) on 4 vCPUs (AMD EPYC), summing to 5.2 min.", "r²SCAN relaxation (9 atoms, 250 k-points, spin-polarised, 5 steps): 22 s on 16 vCPUs (AMD EPYC).", "r²SCAN single point with band energies (9 atoms, 637 k-points, bands at 132 k-points, spin-polarised): 35 s on 16 vCPUs (AMD EPYC).", "Together these used 37 vCPU-minutes."]}}